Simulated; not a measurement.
{"formula": "Tl2AgCuSe4", "space_group": "I-4", "property": "plasma frequency and Fermi velocity", "method": {"name": "r²SCAN+rVV10", "program": "The DFT code and BoltzTraP2 26.3.1", "known_error": "In our tests on 28 metals, its plasma frequencies missed the measured ones by 13% in the median and were mostly too high, most of all in the magnets Fe and FeSn, at 1.7 and 2.6 times the measured."}, "notes": ["The remaining notes are on the crystal's structure and ground state.", "r²SCAN+rVV10 puts Cu's and Ag's filled d levels too high, so such a compound's gap is typically 0.6 to 1.1 eV too narrow, and can close."], "caution": "Some of these results are doubtful; see the notes after them.", "structure": {"cell": {"a": 5.957, "c": 12.136}, "sites": [["Tl", "2a", 0, 0, 0], ["Tl", "2c", 0, 0.5, 0.25], ["Ag", "2b", 0, 0, 0.5], ["Cu", "2d", 0, 0.5, 0.75], ["Se", "8g", 0.2219, 0.267, 0.6322]], "relaxed_in": "r²SCAN+rVV10", "starting_structure": "a calculated one from the Open Quantum Materials Database"}, "values": {"plasma_frequency_eV": null, "rms_fermi_velocity_1e5_m_per_s": null, "resistivity_times_mean_free_path_1e-16_ohm_m2": null}, "ground_state": {"method": "r²SCAN+rVV10", "program": "dft", "energy_above_hull_meV_per_atom": 20, "magnetic_order": "none"}, "notes_on_the_results": {"notes": ["BoltzTraP2 interpolated the bands from 2795 irreducible k-points. The sums over the Fermi surface are at 300 K, without spin–orbit coupling. The plasma frequency is Drude's, unscreened. All electrons are taken to have one mean free path λ, which isn't calculated. Correlations that make electrons heavier are left out. The figures below failed a check, so they are only a guide, and aren't given as values.", "The plasma frequency is 0.26 eV in the ab plane and 0.21 along c, with a root mean square of 0.24. The root-mean-square velocity is 2.47 × 10⁵ m/s. On their own k-mesh, these sums have 0.010 states per eV and atom at the Fermi level.", "The resistivity times λ is 2100 × 10⁻¹⁶ Ω m² in the ab plane and 2900 along c, with a harmonic mean of 2300. A product of over 999 isn't given as a value, since it is only rough, and the k-mesh's noise can make it far too low.", "With under 0.02 states per eV and atom at the Fermi level the sums are unsure, since the k-meshes may miss or misjudge such small pockets of carriers. The valence and conduction bands overlap by next to nothing, if at all, so the number of carriers depends strongly on the temperature."]}, "run_times": {"this_property": ["r²SCAN+rVV10 single point with band energies, 10 runs (8 atoms, 200 k-points): from 14 s (bands at 67 k-points) to 89 s (bands at 1,397 k-points) on 16 vCPUs (Intel Xeon), summing to 6.8 min.", "BoltzTraP2, band interpolation and Boltzmann transport, 5 runs (8 atoms): from 2 s (4 bands, 67 irreducible k-points) to 44 s (4 bands, 2,795 irreducible k-points) on 4 vCPUs (AMD EPYC), summing to 56 s.", "Together these used 1.9 vCPU-hours."]}}